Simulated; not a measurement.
{"formula": "CuB4O7", "space_group": "Cmcm", "property": "surface energy and band edges", "of": {"face": "(1 1 0)", "termination": "BO, with 3 O at 0.65 Å beneath it as cut"}, "method": {"name": "r²SCAN on a slab", "program": "dft", "known_error": "Magnets with a gap are untested, and on ten faces of other crystals ionisation energies were on average 0.8 eV too low in r²SCAN and 0.4 eV off in HSE06, and up to 1.7 and 1.1 too low."}, "notes": ["The slab was started in the crystal's magnetic order, and no other was tried at the face.", "The band edges are the crystal's own, and leave out the face's states in the gap.", "The moments are sizes, for each element's outermost atoms, however deep those lie. Each is within a sphere whose radius is about 0.4 of its atom's shortest bond, so a change in that bond at the face changes the value by that alone.", "The cut breaks 6.2 B–O (1.57 Å) and 6.2 Cu–O (2.30 Å) bonds per nm², for the two new faces together.", "The slab's atoms weren't shaken in DFT, so any distortion that orders the orbitals at the face may have been missed. In our tests with a U on six faces whose ions have a choice of orbitals, shaking lowered two surface energies, by 12 and 23%.", "The slab is bare and stoichiometric. A learned potential (PET-OMat) chose its cut and starting positions, from which r²SCAN relaxed it, with its middle held. A reconstruction may have been missed.", "The remaining notes are on the crystal's structure and ground state.", "r²SCAN can choose the wrong magnetic order, or give one to a crystal that really has none."], "caution": "The crystal's structure or ground state is in some doubt; see the notes after the results.", "structure": {"cell": {"a": 10.8, "b": 6.477, "c": 5.107}, "sites": [["Cu", "4c", 0, 0.2207, 0.25], ["B", "8e", 0.2031, 0, 0], ["B", "8g", 0.1138, 0.6869, 0.25], ["O", "4c", 0, 0.576, 0.25], ["O", "8g", 0.2205, 0.5226, 0.25], ["O", "16h", 0.1269, 0.1833, 0.5202]], "relaxed_in": "r²SCAN", "starting_structure": "a calculated one from the Materials Project", "slab": {"atoms": 144, "thickness_A": 16.7, "surface_cell": {"a": 8.11, "b": 8.11, "gamma": 78.1}}}, "values": {"surface_energy_J_per_m2": 0.4, "ionisation_energy_eV": 7.34, "electron_affinity_eV": 5.45, "gap_at_face_eV": 1.5, "empty_surface_states_below_conduction_bottom_eV": 0.39, "tensile_surface_stress_averaged_over_directions_N_per_m": 1.0, "outer_atoms_move_out_from_slab_middle_A": {"O": -0.02, "B": -0.33}, "moment_within_spheres_of_topmost_atoms_μB": {"Cu": 0.7}, "their_moment_within_spheres_in_the_crystal_μB": {"Cu": 0.72}}, "ground_state": {"method": "r²SCAN", "program": "dft", "energy_above_hull_meV_per_atom": 25, "magnetic_order": "antiferromagnetic"}, "notes_on_the_results": {"notes": ["A calculation of the band edges in HSE06 failed.", "The remaining notes are on the crystal's structure and ground state.", "Without a U, the gap in r²SCAN of a compound with moments on an open d shell can be several times too narrow."]}, "run_times": {"this_property": ["The learned potential PET-OMat, first guess at the structure, which DFT may not use (48 atoms): 9 s on 4 vCPUs (Intel Xeon).", "The learned potential PET-OMat, screening and relaxations of candidate slabs, 5 runs: from 11 s (at most 96 atoms) to 14 min (at most 200 atoms, 4 faces) on 16 vCPUs, summing to 27 min.", "r²SCAN relaxation in a fixed cell, 6 runs (spin-polarised, cell with vacuum): from 40 s (96 atoms, 4 k-points, 6 steps) to 4.2 min (192 atoms, 4 k-points, 6 steps) on 16 vCPUs (AMD EPYC), summing to 12 min.", "r²SCAN single point, 12 runs (spin-polarised): from 19 s (48 atoms, 45 k-points) to 4.1 min (288 atoms, 9 k-points, cell with vacuum) on 16 vCPUs (AMD EPYC), summing to 14 min.", "r²SCAN single point with band energies, 4 runs (spin-polarised): from 12 s (48 atoms, 24 k-points, bands at 1 k-point) to 8.4 min (288 atoms, 9 k-points, bands at 14 k-points, cell with vacuum) on 16 vCPUs (AMD EPYC), summing to 15 min.", "HSE06 single point with band energies, 2 runs (48 atoms, 24 k-points, spin-polarised): 2.1 min (bands at 5 k-points) and 3.5 min (bands at 2 k-points) on 16 vCPUs.", "HSE06 single point, unfinished, 2 runs (96 atoms, 4 k-points, spin-polarised, cell with vacuum): 6.0 h each on 16 vCPUs (AMD EPYC).", "HSE06 single point (192 atoms, 4 k-points, spin-polarised, cell with vacuum): 7.2 h on 32 vCPUs (Intel Xeon).", "Together these used 441 vCPU-hours.", "These runs were for 3 cuts of its faces together."]}}